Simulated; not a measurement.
{"material": "amorphous Fe₅₉B₂₄Ni₁₇", "nominal_atomic_percent": {"B": 24.0, "Fe": 59.0, "Ni": 17.0}, "how_its_cells_were_made": "The learned potential PET-OMat-S 1.0 cooled 4 melts of about 100 atoms (starting temperature 2600 to 2800 K) at 70 to 78 K/ps, with its pressure corrected to DFT's, to 45% of their starting temperature, and then to 300 K in a few ps. VASP, in r²SCAN at one k-point, with collinear spin from a ferromagnetic start, then relaxed each glass's atoms and volume at 0 K. So fast a quench leaves more disorder than a real glass has, and the composition may really crystallise or unmix.", "cell": "Number 3 of 4. One cell's values scatter about the glass's.", "atoms_in_the_cell": {"B": 24, "Fe": 59, "Ni": 17}, "structure": {"method": "A learned potential's quench, relaxed in r²SCAN by VASP.", "cubic_cell_side_angstrom": 10.062, "positions_angstrom": {"B": [[3.33, 2.32, 8.47], [9.14, 6.66, 7.88], [0.93, 9.45, 2.28], [3.86, 8.58, 6.06], [6.9, 8.33, 6.05], [0.81, 9.53, 8.18], [1.47, 0.26, 9.61], [4.14, 2.76, 10.02], [2.59, 4.93, 6.97], [3.68, 1.26, 1.23], [4.77, 9.96, 1.06], [7.89, 5.55, 4.13], [7.89, 7.64, 2.07], [9.21, 4.71, 0.44], [3.43, 4.07, 3.8], [5.71, 1.33, 4.9], [2.42, 8.98, 3.12], [4.28, 6.08, 1.24], [0.21, 7.96, 8.1], [7.54, 6.8, 5.31], [2.6, 5.84, 8.63], [5.36, 5.57, 7.03], [7.1, 3.05, 2.03], [6.53, 7.79, 9.18]], "Fe": [[9.1, 4.56, 8.2], [0.46, 8.58, 0.29], [9.59, 0.41, 6.57], [4.09, 4.81, 5.52], [1.1, 4.34, 1.19], [0.6, 6.09, 9.47], [5.54, 4.35, 0.75], [7.58, 3.48, 10.05], [4.67, 0.72, 3.05], [1.03, 6.24, 7.12], [4.22, 4.22, 8.12], [6.18, 6.87, 1.14], [3.23, 7.4, 4.41], [7.97, 8.87, 7.89], [1.19, 7.45, 2.46], [7.14, 6.6, 7.35], [3.64, 2.24, 4.58], [8.95, 7.29, 3.78], [9.58, 1.5, 4.0], [9.21, 7.89, 6.13], [2.4, 8.13, 8.67], [1.5, 1.4, 5.4], [2.53, 5.57, 2.84], [9.2, 3.11, 1.91], [7.15, 1.28, 3.25], [7.62, 2.2, 5.64], [2.64, 9.5, 1.07], [1.67, 8.72, 6.43], [1.59, 4.47, 5.2], [4.21, 8.01, 2.36], [8.11, 1.92, 8.1], [5.7, 1.81, 1.06], [3.99, 0.67, 6.8], [3.89, 0.45, 9.23], [9.9, 2.73, 9.63], [6.75, 4.17, 7.84], [1.01, 6.79, 4.82], [6.51, 7.36, 3.54], [3.6, 3.14, 2.05], [0.57, 9.29, 4.36], [3.15, 4.68, 0.17], [4.62, 8.25, 10.04], [9.32, 0.26, 9.23], [5.24, 8.57, 7.62], [2.17, 1.05, 2.84], [8.03, 9.65, 4.81], [10.01, 5.11, 3.38], [5.64, 3.27, 3.62], [9.98, 3.0, 6.57], [1.54, 3.93, 8.44], [7.98, 1.2, 0.92], [7.75, 5.97, 9.61], [5.61, 2.12, 8.63], [3.52, 6.76, 7.05], [6.49, 9.3, 2.03], [5.34, 6.99, 5.55], [7.57, 5.18, 2.09], [6.52, 0.45, 6.82], [0.32, 1.06, 1.3]], "Ni": [[8.13, 3.6, 3.92], [6.56, 4.84, 5.45], [8.98, 9.4, 2.41], [2.18, 2.11, 0.18], [2.58, 6.92, 0.6], [6.41, 9.97, 9.49], [9.09, 5.36, 5.82], [1.56, 1.32, 7.93], [5.34, 2.76, 6.27], [3.1, 9.84, 4.72], [8.08, 8.44, 0.29], [9.41, 6.55, 1.37], [4.94, 5.57, 3.17], [5.47, 9.34, 4.88], [1.39, 3.15, 3.26], [2.83, 2.92, 6.67], [5.18, 6.2, 8.99]]}}, "density": {"method": "The volume that VASP's r²SCAN gave after the learned potential's quench.", "known_error": "Against 31 measured amorphous metals it was 3% high on average, and its root-mean-square error in a change was 9%.", "g_per_cm3": 7.42}}